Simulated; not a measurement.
{"formula": "BaAlSn3", "space_group": "Cmcm", "property": "electric field gradients and quadrupole couplings", "method": {"name": "r²SCAN", "program": "dft", "known_error": "In our tests on 74 crystals, 83 quadrupole couplings of various elements lay typically 10% from the measured ones, and within 25% four times in five, though small ones can be far off."}, "notes": ["The gradients are for atoms at rest. Vzz is the tensor's principal value of largest size. A coupling is the size of eQVzz/h, for the isotope's tabulated quadrupole moment Q (Stone, IAEA, INDC(NDS)-0833, 2021). A site's number counts its element's sites in the structure's order.", "Spin–orbit coupling is left out, which can move the gradients at and beside Sn. In our tests it moved some heavy elements' by next to nothing, and Bi's in Bi₂Se₃ by over half.", "The remaining notes are on the crystal's structure and ground state.", "r²SCAN puts grey tin, the reference for Sn, about 0.1 eV per atom too far below white tin, the metal (against the real difference in Mehl et al., arXiv:2010.07168). So a metal's formation energy can be about 0.1 eV too high for each Sn atom, as our fit to measured intermetallics also finds, with a wide scatter. That changes its energy above the hull only where elemental Sn is a competing phase."], "caution": "Some of these results are doubtful; see the notes after them.", "structure": {"cell": {"a": 7.556, "b": 10.505, "c": 7.506}, "sites": [["Ba", "4c", 0, 0.2358, 0.25], ["Al", "4c", 0, 0.6177, 0.25], ["Sn", "4c", 0, 0.8797, 0.25], ["Sn", "8e", 0.2724, 0, 0]], "relaxed_in": "r²SCAN", "starting_structure": "a calculated one from the Alexandria database"}, "values": {"sites": {"Ba": {"Vzz_1e21_V_per_m2": -3.7, "asymmetry": 0.0, "isotope": "137Ba", "quadrupole_coupling_size_MHz": 21.1, "highest_NQR_line_MHz": 10.6}, "Al": {"Vzz_1e21_V_per_m2": -0.61, "asymmetry": 0.39, "Vzz_axis": "along b (towards a neighbouring Sn)", "isotope": "27Al", "quadrupole_coupling_size_MHz": 2.16, "highest_NQR_line_MHz": 0.63}, "Sn1": {"Vzz_1e21_V_per_m2": -13.9, "asymmetry": 0.31}, "Sn2": {"Vzz_1e21_V_per_m2": -17.0, "asymmetry": 0.02}}}, "ground_state": {"method": "r²SCAN", "program": "dft", "energy_above_hull_meV_per_atom": 42, "magnetic_order": "none"}, "notes_on_the_results": {"notes": ["At Al, a coarser mesh of k-points changes the gradient by 6%.", "By Löwdin's projections, Al's p orbital along the axis of Vzz holds 0.74 electrons, and the two across it 0.71 each on average. These counts move charge from anions to cations, so they compare only between sites with like neighbours, and to about 0.03 electron. In our tests an imbalance of under 0.2 electron followed the gradient poorly.", "At Ba, Sn1 and Sn2, a coarser mesh of k-points may change the gradient by up to a quarter, or by 0.04 × 10²¹ V/m² where it is small."]}, "run_times": {"this_property": ["r²SCAN single point with electric field gradients, 2 runs (10 atoms): 14 s (700 k-points) and 24 s (1,344 k-points) on 16 vCPUs (AMD EPYC).", "r²SCAN single point (10 atoms, 300 k-points): 20 s on 4 vCPUs (AMD EPYC).", "Together these used 11 vCPU-minutes."]}}